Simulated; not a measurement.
{"formula": "Ce2W3O12", "space_group": "C2/c", "property": "magnetic ordering temperature, exchange couplings and magnons", "method": {"name": "r²SCAN+U (U = 1 eV on Ce and 3 eV on W) fit to collinear orders' energies, with a classical Monte Carlo", "program": "The DFT code and UppASD 6.0.2", "known_error": "Our tests had too few crystals with such spins to give its error."}, "notes": ["These values belong to the calculated collinear order, which may well not be the real one, and another order would have others.", "The couplings are from the energies of collinear orders, with the relaxed crystal held. 13 runs were made, in cells of up to 68 atoms. The k-meshes have 12 to 18 points.", "The Curie–Weiss temperature is much rougher than an ordering temperature, and can have the wrong sign where couplings compete.", "With the same couplings, quantum spins S would have mean-field and Curie–Weiss temperatures (S + 1)/S times as large as these classical ones.", "With a U the couplings and magnons may still be too strong. Classical spins order too low, which can hide that in the temperature.", "The remaining notes are on the crystal's structure and ground state.", "In our tests on UO₂, CeO₂ and CeF₃, the gap in r²SCAN+U was about 1 to 3 eV too narrow (against the measured gaps in Chen and Kaltsoyannis, J. Phys. Chem. C 126, 11426, 2022; Lukens et al., Chemical Science, 2023; and Itoh et al., Journal of Luminescence, 2009).", "r²SCAN+U can choose the wrong magnetic order, or give one to a crystal that really has none."], "caution": "The crystal's structure or ground state is in some doubt; see the notes after the results.", "structure": {"cell": {"a": 7.872, "b": 11.754, "c": 11.659, "beta": 109.66}, "sites": [["Ce", "8f", 0.1802, 0.1267, 0.0955], ["W", "4e", 0, 0.8827, 0.25], ["W", "8f", 0.1543, 0.3543, 0.5472], ["O", "8f", 0.0127, 0.0404, 0.8871], ["O", "8f", 0.0689, 0.3003, 0.9603], ["O", "8f", 0.1164, 0.2127, 0.4268], ["O", "8f", 0.1364, 0.4627, 0.4412], ["O", "8f", 0.192, 0.2044, 0.7805], ["O", "8f", 0.2229, 0.423, 0.6924]], "relaxed_in": "r²SCAN+U (U = 1 eV on Ce and 3 eV on W)", "starting_structure": "a measured one from the Crystallography Open Database"}, "values": {"curie_temperature_K": null}, "ground_state": {"method": "r²SCAN+U", "program": "dft", "energy_above_hull_meV_per_atom": 0, "magnetic_order": "ferromagnetic", "kind_of_order_is_decided_in_this_method": false}, "notes_on_the_results": {"notes": ["Because of the f moments of Ce, none of the figures below is given as a value.", "They are fitted to E = −Σ J e·e over pairs of unit vectors, so a positive J favours parallel spins. There are 7 couplings, out to 6.8 Å, which take in those of longer bonds. Of the couplings, 2 are too small to tell from none, and taken as none. The fit misses the energies by 0.00 meV per spin, where those energies span 0.09 meV per spin. The spins are Ce 1.0 μB, by the orders' net moments. Spin–orbit coupling is left out, and the functional describes the f moments of Ce badly, so what follows may be far from the truth.", "The chief couplings in meV, each with the first atom's number of such neighbours: Ce–Ce +0.02 (1 at 4.03 Å), +0.05 (1 at 4.20 Å), +0.01 (1 at 5.11 Å), 0.00 (2 at 6.55 Å), 0.00 (2 at 6.79 Å).", "All of one atom's couplings add up to: Ce +0.10 meV.", "In the model this order is stable against every small turn, so no spiral, canting or other order lies lower.", "In a classical Monte Carlo (UppASD) it orders at 0.20 K, against 0.37 K in mean field. The Curie–Weiss temperature is +0.37 K for these classical spins.", "Magnons, by UppASD's linear spin-wave theory without anisotropy: their band is 0.35 meV wide, and the stiffness D of ħω = Dq² is 0.58 meV Å², the geometric mean of three principal values that run from 0.37 to 0.78. That is an exchange stiffness A of 0.00 pJ/m.", "The remaining notes are on the crystal's structure and ground state.", "The magnetic order is undecided, since the lowest states are too close to rank with confidence."]}, "run_times": {"this_property": ["r²SCAN+U single point, 13 runs (spin-polarised): from 37 s (34 atoms, 18 k-points) to 2.8 min (68 atoms, 12 k-points) on 16 vCPUs, summing to 24 min.", "UppASD, classical Heisenberg Monte Carlo temperature scan with the model's ground state and spin waves (4 spins and 14 couplings per cell, supercells of some thousands of spins): 28 s on 16 vCPUs (AMD EPYC).", "Together these used 6.4 vCPU-hours."]}}